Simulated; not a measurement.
{"formula": "SrCa7Mn5Ti3O24", "space_group": "Cm", "property": "relaxed structure and formation energy", "method": {"name": "r²SCAN+U (U = 1.7 eV on Mn and 1.4 eV on Ti)", "program": "dft", "known_error": "On oxides and halides with a U in our tests, it missed measured formation enthalpies by 0.03 eV per atom and volumes by 1% on average. Its competing phases and elements may have used any of our builds. Put on one zero, their energies agreed within 0.13 meV per atom in nine of ten, but about one magnetic run in fifty ended in another state."}, "notes": ["The hull is built from a list of measured and predicted phases of these elements, in the same method. Most of those were relaxed by a learned potential and then loosely by DFT, which in a few left the potential's cell as it was.", "The energies of the metals with a U, and of O₂, F₂ and Cl₂, each have a shift that is fitted to measured formation enthalpies.", "A label such as Ca1 counts that element's sites, in the structure's order.", "The formation energy is relative to fcc Sr (ferromagnetic in r²SCAN, unlike the real metal; the moments lower that metal by about 8 meV per Sr atom), fcc Ca, Mn's fitted energy, Ti's fitted energy and O₂'s fitted energy.", "In our tests on oxides, the gap in r²SCAN with a U missed measured ones by 0.5 eV on average, and was about as often too wide as too narrow.", "r²SCAN+U can choose the wrong magnetic order, or give one to a crystal that really has none."], "caution": "Some of these results are doubtful; see the notes after them.", "values": {"formation_energy_eV_per_atom": -2.871, "energy_above_hull_meV_per_atom": 22, "band_gap_eV": 1.04, "density_g_per_cm3": 4.52, "volume_Å3_per_atom": 10.76, "magnetic_order": "ferrimagnetic", "kind_of_order_is_decided_in_this_method": false, "net_moment_μB_per_formula_unit": 3.0, "dimensions_of_bonding": 3, "is_polar": true, "nearest_neighbours_Å": {"Mn–O": 1.87, "Ti–O": 1.91, "Ca–O": 2.32, "Sr–O": 2.4}, "neighbours": {"Sr": "11 O at 2.40 to 2.92 Å [1 more O at 3.06 Å]", "Ca1, Ca2, Ca4 and Ca5": "11 O at 2.32 to 2.95 Å [1 more O at 3.03 to 3.07 Å]", "Ca3": "12 O at 2.33 to 2.96 Å [distorted CaO₁₂ cuboctahedron]", "Mn1, Mn2, Mn3 and Mn4": "6 O at 1.87 to 1.94 Å [MnO₆ octahedron, angles 87 to 93°]", "Ti1 and Ti2": "6 O at 1.91 to 1.97 Å [TiO₆ octahedron]", "O1 and O2": "2 Mn at 1.91 to 1.94 Å (155 to 157° apart) and 3 Ca (1 at 2.32 to 2.33 and 2 at 2.66 to 2.69 Å)", "O3": "1 Mn at 1.87 Å, 1 Ti at 1.96 Å (Mn–O–Ti 160°), 1 Sr at 2.40 Å and 2 Ca at 2.71 Å", "O4 and O14": "1 Mn at 1.87 Å, 1 Ti at 1.94 to 1.95 Å (Mn–O–Ti 155 to 156°) and 3 Ca (1 at 2.32 to 2.33 and 2 at 2.66 to 2.75 Å)", "O5": "2 Ti at 1.91 Å (161° apart) and 4 Ca (2 at 2.45 to 2.47 and 2 at 2.94 to 2.95 Å)", "O6 and O12": "2 Mn at 1.91 to 1.92 Å (159 to 162° apart) and 4 Ca (2 at 2.39 to 2.41 and 2 at 2.88 to 2.93 Å)", "O7": "2 Mn at 1.91 and 1.93 Å (164° apart), 3 Ca (1 at 2.40, 1 at 2.78 and 1 at 2.89 Å) and 1 Sr at 2.50 Å", "O8": "1 Mn at 1.88 Å, 1 Ti at 1.96 Å (Mn–O–Ti 165°), 3 Ca (1 at 2.46, 1 at 2.82 and 1 at 2.91 Å) and 1 Sr at 2.54 Å", "O9": "1 Mn at 1.88 Å, 1 Ti at 1.93 Å (Mn–O–Ti 163°) and 4 Ca (1 at 2.45, 1 at 2.46 and 2 at 2.92 Å)", "O10": "2 Mn at 1.93 and 1.94 Å (160° apart), 3 Ca (1 at 2.40, 1 at 2.43 and 1 at 2.92 Å) and 1 Sr at 2.90 Å", "O11": "2 Ti at 1.92 and 1.93 Å (163° apart), 3 Ca (1 at 2.46, 1 at 2.49 and 1 at 2.93 Å) and 1 Sr at 2.92 Å", "O13": "1 Mn at 1.88 Å, 1 Ti at 1.97 Å (Mn–O–Ti 156°), 2 Ca at 2.34 and 2.71 Å and 1 Sr at 2.69 Å"}, "shortest_distances_of_other_pairs_Å": {"Ca–Mn": 3.2, "Sr–Mn": 3.25, "Ca–Ti": 3.25, "Sr–Ti": 3.3, "Ca–Ca": 3.69, "Sr–Ca": 3.69, "Mn–Ti": 3.73, "Mn–Mn": 3.73, "Ti–Ti": 3.77}, "lowest_mixture_of_other_formulas": [{"formula": "Ca2Mn3O8", "space_group": "C2/m", "share_of_atoms": 0.379, "formation_energy_eV_per_atom": -2.432, "structure_is_from": "the Materials Project"}, {"formula": "CaTiO3", "space_group": "Pnma", "share_of_atoms": 0.292, "formation_energy_eV_per_atom": -3.455, "structure_is_from": "the Materials Project"}, {"formula": "Ca2MnO4", "space_group": "I4_1/acd", "share_of_atoms": 0.204, "formation_energy_eV_per_atom": -2.784, "structure_is_from": "the Materials Project"}, {"formula": "Sr3MnTi2O9", "space_group": "P-3m1", "share_of_atoms": 0.125, "formation_energy_eV_per_atom": -3.16, "structure_is_from": "Alexandria"}], "energy_above_that_mixture_meV_per_atom": 22}, "structure": {"cell": {"a": 10.748, "b": 10.671, "c": 7.506, "beta": 90.05}, "sites": [["Sr", "2a", 0.0015, 0, 0.0005], ["Ca", "2a", -0.0056, 0, 0.5084], ["Ca", "2a", 0.4926, 0, 0.5091], ["Ca", "2a", 0.5024, 0, 1.0011], ["Ca", "4b", 0.2513, 0.2457, 0.5091], ["Ca", "4b", 0.2444, 0.2485, 1.0011], ["Mn", "2a", 0.2493, 0, 0.2564], ["Mn", "2a", 0.2495, 0, 0.7539], ["Mn", "2a", 0.7465, 0, 0.7537], ["Mn", "4b", 0.4984, 0.2486, 0.7538], ["Ti", "2a", 0.7467, 0, 0.256], ["Ti", "4b", 0.4983, 0.2488, 0.2563], ["O", "2a", 0.2106, 0, 0.506], ["O", "2a", 0.2859, 0, 0.0035], ["O", "2a", 0.7783, 0, -0.0012], ["O", "2a", 0.7085, 0, 0.5099], ["O", "4b", 0.1227, 0.3749, 0.2139], ["O", "4b", 0.1224, 0.3752, 0.7994], ["O", "4b", 0.1279, 0.1283, 0.7882], ["O", "4b", 0.129, 0.1259, 0.2232], ["O", "4b", 0.3723, 0.1223, 0.294], ["O", "4b", 0.3732, 0.3748, 0.71], ["O", "4b", 0.3737, 0.3749, 0.2948], ["O", "4b", 0.3745, 0.124, 0.7131], ["O", "4b", 0.4619, 0.251, -0.0008], ["O", "4b", 0.5345, 0.2456, 0.5101]], "relaxed_in": "r²SCAN+U (U = 1.7 eV on Mn and 1.4 eV on Ti)", "before_relaxation": {"source": "a calculated one from the Materials Project", "space_group": "Cm", "cell": {"a": 10.887, "b": 10.891, "c": 7.67, "beta": 90.01}, "sites": [["Sr", "2a", 0, 0, 0], ["Ca", "2a", 0.0006, 0, 0.5106], ["Ca", "2a", 0.4965, 0, 0.5113], ["Ca", "2a", 0.4965, 0, 0.9979], ["Ca", "4b", 0.2486, 0.248, 0.5114], ["Ca", "4b", 0.2486, 0.2481, 0.9979], ["Mn", "2a", 0.249, 0, 0.2555], ["Mn", "2a", 0.2491, 0, 0.7539], ["Mn", "2a", 0.7478, 0, 0.7542], ["Mn", "4b", 0.4986, 0.2493, 0.7545], ["Ti", "2a", 0.7478, 0, 0.2559], ["Ti", "4b", 0.4983, 0.2489, 0.2558], ["O", "2a", 0.249, 0, 0.5048], ["O", "2a", 0.252, 0, 0.0043], ["O", "2a", 0.7465, 0, 0.001], ["O", "2a", 0.7479, 0, 0.5081], ["O", "4b", 0.1228, 0.375, 0.2553], ["O", "4b", 0.1232, 0.3752, 0.7546], ["O", "4b", 0.1253, 0.1266, 0.751], ["O", "4b", 0.1261, 0.1246, 0.2567], ["O", "4b", 0.3725, 0.1232, 0.2553], ["O", "4b", 0.372, 0.3732, 0.7506], ["O", "4b", 0.3731, 0.3737, 0.2563], ["O", "4b", 0.3738, 0.1246, 0.7542], ["O", "4b", 0.4986, 0.2478, 0.0014], ["O", "4b", 0.4986, 0.2493, 0.5076]]}}, "notes_on_the_results": {"notes": ["DFT reaches this structure both by itself and after a learned potential has taken the relaxation's first steps. No distortion of lower symmetry was looked for, except any that an order of spins or orbitals brings, so the crystal may be unstable against one.", "The crystal's relaxation moved far from the starting structure.", "Through its 11 O, Sr shares faces with 4 Ca, 3 Mn and 3 Ti, edges with 2 Ca and 2 Mn, and corners with 11 Ca. Through its 11 to 12 O, each Ca shares faces with 0 to 2 Sr, 2 to 6 Ca, 3 to 5 Mn and 2 to 3 Ti, edges with 0 to 1 Sr, 0 to 2 Ca, 0 to 2 Mn and 0 to 1 Ti, and corners with 0 to 4 Sr and 6 to 10 Ca. Through its 6 O, each Mn shares faces with 0 to 1 Sr and 5 to 6 Ca, edges with 0 to 1 Sr and 1 to 2 Ca, and corners with 2 to 6 Mn (Mn–O–Mn 155 to 164°) and 0 to 4 Ti. Through its 6 O, Ti1 shares faces with 1 Sr and 6 Ca, an edge with 1 Ca, and corners with 2 Mn and 4 Ti (Ti–O–Ti 161 to 163°). Through its 6 O, Ti2 shares faces with 1 Sr and 5 Ca, edges with 2 Ca, and corners with 4 Mn and 2 Ti (Ti–O–Ti 161 to 163°).", "No other structure of this formula was found to lie lower.", "The magnetic order is undecided, since the lowest states are too close to rank with confidence.", "The gap depends on the order: in r²SCAN+U and on the same k-points, another state, with opposed spins and no net moment, has a gap that is 0.24 eV wider.", "Occupations of the d shells' natural orbitals, out of 1 for each spin, with U = 1.7 eV on Mn and 1.4 eV on Ti: Mn1, majority 0.99 × 3, 0.47, 0.46 and minority 0.33, 0.31, 0.15 × 2, 0.14; Mn2, majority 0.99 × 3, 0.48, 0.46 and minority 0.31 × 2, 0.16, 0.15, 0.14; Mn3, majority 0.99 × 3, 0.47, 0.46 and minority 0.33, 0.31, 0.15 × 3; Mn4, majority 0.99 × 3, 0.47, 0.46 and minority 0.33, 0.31, 0.15 × 3. Other sites are left out.", "Whether the band gap is direct is left open, since the calculated cell is nearly 2 copies of a smaller one, whose bands it folds together."]}, "run_times": {"relaxation_and_ground_state": ["The learned potential PET-OMat, first guess at the structure, which DFT may not use (40 atoms): 12 s on 4 vCPUs (Intel Xeon).", "r²SCAN+U single point, 53 runs: from 23 s (40 atoms, 48 k-points, light settings) to 2.9 min (80 atoms, 48 k-points, spin-polarised) on 16 vCPUs, summing to 62 min.", "r²SCAN+U relaxation, 4 runs (spin-polarised): from 39 s (40 atoms, 24 k-points, 5 steps) to 95 s (40 atoms, 48 k-points, 6 steps) on 16 vCPUs (Intel Xeon), summing to 4.7 min.", "r²SCAN+U search for the lowest filling of the orbitals (40 atoms, 8 k-points, spin-polarised, light settings): 2.2 min on 4 vCPUs (Intel Xeon).", "r²SCAN+U single point with band energies, 2 runs (40 atoms, 96 k-points, spin-polarised): 95 s (bands at 10 k-points) and 2.1 min (bands at 44 k-points) on 16 vCPUs (Intel Xeon).", "Together these used 19 vCPU-hours."]}}